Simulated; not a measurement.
{"formula": "Sr2Mg5As3N2", "space_group": "I4/mmm", "property": "orbital make-up of the electronic states", "method": {"name": "r²SCAN, with Löwdin's projections of the states", "program": "our DFT code", "known_error": "In our tests on 61 crystals, our DFT code and VASP agreed within 0.05 eV on a centre and 1 point on a share nine times in ten, but another choice of orbitals often changes a share by 10 to 60% of itself, and typically moves a centre by 0.1 eV, or by 0.3 for an early metal's d and 0.7 for a metal's p."}, "notes": ["Our DFT code projects the states on free atoms' orbitals, made orthogonal by Löwdin's method, and our own script averages over energy, so counts and shares are approximate.", "A shell's centre is the mean energy of the middle 80% of its filled states, over all its element's atoms, and its marks are the means around their 10% and 90% points. Its count includes its share of the bonds, so a formally empty shell has one too.", "What a shell has below the lowest energy that is counted, as in the 2s bands of N, O and F, is left out, so its count can be short.", "Energies are from the Fermi level, and states are counted down to −12 eV, or −17 for As 4s. A shell may have gaps between its marks, so its centre is a mean and needn't be a level. Weight in a distant band can pull a mark far out, and the centre too.", "Densities of states are of both spins, and are converged to about 5%, except beside narrow peaks and in dips. Those at the Fermi level are averaged over about 0.1 eV, so beside a steep edge they take in its tail.", "The rest of the states lies in shells that aren't named, such as most elements' outer s, or in no orbital, as between the atoms. Most metals' empty p shells aren't projected on, so their neighbours' counts and shares take in part of that weight.", "The empty d shell of Sr is projected on for the shares, and not for the counts.", "The d shell of Sr is wide enough to take in part of the neighbours' states, so its weight at the Fermi level can be too high."], "structure": {"cell": {"a": 4.291, "c": 24.436}, "sites": [["Sr", "4e", 0, 0, 0.1934], ["Mg", "2a", 0, 0, 0], ["Mg", "8g", 0, 0.5, 0.0876], ["As", "2b", 0, 0, 0.5], ["As", "4e", 0, 0, 0.331], ["N", "4e", 0, 0, 0.0844]], "relaxed_in": "r²SCAN", "starting_structure": "a calculated one from the Alexandria database"}, "values": {"filled_shells": {"As 4s": {"electrons_per_atom": 1.8, "centre_eV": -9.61, "lower_mark_eV": -10.0, "upper_mark_eV": -7.9}, "As 4p": {"electrons_per_atom": 4.8, "centre_eV": -1.36, "lower_mark_eV": -3.6, "upper_mark_eV": -0.2}, "N 2p": {"electrons_per_atom": 5.0, "centre_eV": -2.11, "lower_mark_eV": -3.8, "upper_mark_eV": -0.4}}, "states_at_the_fermi_level_per_eV_per_atom": 0.35, "mean_states_per_eV_per_atom_in_ranges_from_the_fermi_level": {"−1.5 to 0 eV": 0.75, "−0.3 to 0 eV": 0.9, "0 to 0.3 eV": 0.23, "0 to 1.5 eV": 0.056}, "shares_at_the_fermi_level_percent": {"As 4p": 63, "N 2p": 26, "Sr 4d": 7, "the rest": 4}, "states_at_the_fermi_level_per_eV_per_atom_of_its_element": {"Sr 4d": 0.14, "As 4s": 0.002, "As 4p": 0.87, "N 2p": 0.53}}, "ground_state": {"method": "r²SCAN", "program": "our DFT code", "energy_above_hull_meV_per_atom": 103, "magnetic_order": "none"}, "notes_on_the_results": {"notes": ["Within 1.5 eV of the Fermi level the density of states, per eV and atom and averaged over about 0.1 eV, is highest (1.25) at −0.25 eV. It stays above half of that from −0.42 to −0.08 eV. Unaveraged, it is under 0.002, as in a gap or a very light band, from about +0.53 to +1.63 eV."]}, "run_times": {"this_property": ["Our DFT code, r²SCAN single point with density of states, 2 runs (12 atoms, 9×9×9 k-mesh, 16×16×16 k-mesh for the density of states): 24 to 35 s each on 16 vCPUs (AMD EPYC).", "Of these, the runs added for the analysis of the shells (methods run: r²SCAN) used 6.4 vCPU-minutes.", "Of these, the runs added for the analysis of the Fermi level (methods run: r²SCAN) used 9.3 vCPU-minutes.", "A calculation may also rest on runs that weren't added for it."]}}